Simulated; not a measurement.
{"formula": "Cs2CdNp2S6", "space_group": "C2/m", "property": "magnetic ground state among collinear orders", "method": {"name": "r²SCAN+rVV10", "program": "dft", "known_error": "On compounds of Ce, Yb and the actinides in our tests, it told rightly whether a magnet has a net moment or is an antiferromagnet in 29 of 41, and gave moments to 30 of 43 that have no magnetic order."}, "notes": ["The moments are spins alone, and a site's is that within a sphere whose radius is about 0.4 of its atom's shortest bond.", "A label such as S1 counts that element's sites, in the structure's order.", "The values with spin–orbit coupling rest on a further run, with no atom moved and the spins started along c. All the others leave it out. A small change in an actinide's spin doesn't show that the coupling matters little.", "A partly filled 5f shell has several states in r²SCAN, and a calculation can end in one that is up to 0.1 eV per atom above the lowest, with another gap and another ranking of the magnetic orders.", "The moments on neptunium are the spins alone, without the orbital moment, which opposes the spin and is usually as large or larger. The real moments on neptunium, and their order, may be quite different, or they may vanish.", "The fillings of the 5f orbitals in these states weren't compared, so some of the difference between them may not be a coupling of the spins.", "r²SCAN puts the filled 5f levels of neptunium too high and the empty ones too low, so the real gap may be much wider than r²SCAN's.", "With spin–orbit coupling a gap in r²SCAN+rVV10 is usually too narrow, so it needn't be nearer the real one than the gap without."], "caution": "Some of these results are doubtful; see the notes after them.", "values": {"magnetic_order": "antiferromagnetic", "kind_of_order_is_decided_in_this_method": true, "net_moment_μB_per_formula_unit": 0.0, "site_moments_μB": {"Np": [2.93, -2.93], "S1": [0.05, -0.05], "S2": [0.05, -0.05, 0.0]}, "with_spin_orbit": {"sizes_of_spin_moments_μB": {"Np": 2.77}}, "without_it_on_the_same_k_points": {"sizes_of_spin_moments_μB": {"Np": 2.93}}, "list_of_orders": [{"order": "spins opposed in 1/3 of the Np–Np pairs at 3.97 Å, all at 6.86 Å, half at 6.88 Å and none at 8.49 Å", "energy_meV_per_magnetic_atom": -169}, {"order": "the ground state's order (spins opposed in 1/3 of the Np–Np pairs at 3.97 Å, all at 6.86 Å, half at 6.88 Å and all at 8.49 Å)", "energy_meV_per_magnetic_atom": -169}, {"order": "spins opposed in 1/3 of the Np–Np pairs at 3.97 Å, none at 6.86 Å, all at 6.88 Å and all at 8.49 Å", "energy_meV_per_magnetic_atom": -168}, {"order": "spins opposed in 1/3 of the Np–Np pairs at 3.97 Å, none at 6.86 Å, all at 6.88 Å and none at 8.49 Å", "energy_meV_per_magnetic_atom": -168}, {"order": "spins opposed in all of the Np–Np pairs at 3.97 Å, none at 6.86 Å, none at 6.88 Å and all at 8.49 Å", "energy_meV_per_magnetic_atom": -162}, {"order": "parallel spins", "energy_meV_per_magnetic_atom": 0}]}, "structure": {"cell": {"a": 6.888, "b": 11.976, "c": 8.475, "beta": 104.9}, "sites": [["Cs", "4g", 0, 0.1621, 0], ["Cd", "2c", 0, 0, 0.5], ["Np", "4h", 0, 0.3339, 0.5], ["S", "4i", 0.2824, 0, 0.321], ["S", "8j", 0.2284, 0.1721, 0.68]], "relaxed_in": "r²SCAN+rVV10", "starting_structure": "a calculated one from the Alexandria database"}, "ground_state": {"method": "r²SCAN+rVV10", "program": "dft", "energy_above_hull_meV_per_atom": 0}, "notes_on_the_results": {"notes": ["By their coarse meshes of k-points, the list's energies can be several meV off.", "Spins are opposed in 1/3 of the Np–Np pairs at 3.98 Å. The spins form (1 1 −1) layers 1.8 to 3.6 Å apart, two up and two down.", "This is the lowest state found from 12 collinear starts. The list's distances and energies, per Np, are from rougher runs with fewer k-points, on the structure relaxed from parallel spins. With the two compared states relaxed and with the full k-points, this state lies 172 meV per Np below parallel spins. The list leaves out further states, from −165 up. In the list, the state at 0 is a metal."]}}